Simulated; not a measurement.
{"film": "amorphous Ga–Zn oxide (Ga:Zn = 2:1)", "defect": "an oxygen vacancy", "method": "Plane-wave PAW DFT in VASP 6.6.1, with the potentials In_d, Ga_d_GW, Zn, O and H, at 450 eV, in a periodic amorphous cell of about 72 metal atoms, made self-consistent at the one k-point (¼, ¼, ¼). Each run begins with a rough one in PBEsol, which in a charged cell gives a BRMIX warning, as it starts from neutral atoms. Every run is a single point at a structure that r²SCAN relaxed in our DFT code, in a cell that a learned potential had quenched. A defect's structure is a minimum from a search about one site. It needn't be the lowest there, nor its charge the stable one. The cell has one defect for about 100 O, and a uniform background cancels any charge. Its O are matched to the perfect film's by the least movement, which also names any vacant site, and a distance from the defect is from the nearest of that site and its H. The O K edge is the absorption of X-rays by one O's 1s electron, in the dipole approximation, as the mean of three polarisations. The cell is made self-consistent, without spin, with a whole 1s electron or half of one taken from that O and from the cell, in the meta-GGA r²SCAN or LAK. With that density held, the empty levels are found at four special k-points. A line's energy is its level, plus the cost in total energy of the whole hole in the same functional, plus one constant for each method, which puts crystalline ZnO's highest peak at 537.6 eV, the median of seven published spectra, which span 1.1 eV. Lines are Gaussians, 1 eV wide at half height, and there are no vibrations or excitations of a second electron. Everything is for 528 to 548 eV. The edge is where the cross-section first reaches 0.25 Mb, the mean energy is weighted by it, and a peak is a maximum that stands out by 3% of the highest. An initial-state shift is the depth of r²SCAN's 1s level with no hole, less the mean in the perfect cell. For that, the levels of the half of the atoms that lie furthest from the defect are aligned with the perfect cell's. The O is the hydroxyl's, or at a vacancy the one within 4 Å whose level the vacancy changes most, up or down. It's compared with the O at the same site of the perfect film. A film's spectrum would be the mean over all its O. The initial-state shifts aren't corrected for the charged defect's periodic images or background. In, Ga and Zn count as bonded to O within 2.65, 2.35 and 2.5 Å, and to H within 2.45, 2.2 and 2.25, and H to O within 1.3.", "film's_making": "The film is modelled by 8 cubic, periodic and stoichiometric cells of 168 atoms, with no surface and no hydrogen of their own. A learned potential cooled each from a melt, at 10 K/ps from 1,900 to 700 K, at no pressure. r²SCAN relaxed the cells to zero pressure, though a cube keeps a shear stress of about 1 GPa, and aged them: it put a vacancy (neutral, and +2) or a proton at each O, or a hydride beside each metal atom, relaxed, undid that and relaxed again, and kept any form that was over 0.04 eV lower with no O–O or metal–metal bond. A wider search can still find lower ones. A sputtered or ALD film isn't made so, and its structure may differ.", "known_errors": "At three sites in r²SCAN with a whole hole, a 3×3×3 mesh in place of the four k-points changed the cross-section by 1% on average, and moved the edge and peaks by at most 0.1 eV, though a faint peak can come or go. No larger cell was tried, and no second code has repeated a spectrum.", "lab_check": "Six measured peaks of crystalline β-Ga₂O₃, In₂O₃ and Mg(OH)₂ were compared with our nearest ones. On the scale that we had fixed beforehand, from the highest peaks of ZnO and MgO, r²SCAN's with a whole hole were 1.0 eV off on average, or 30% of the peaks' spacing, which misses our bar of 15%. That matched different peaks of MgO, so after seeing the spectra we set the scale here on ZnO alone. On it the miss is 0.5 eV (15%) with a whole hole in either functional, which is no fresh test. Half a hole does as well on the oxides, but gives no separate first peak in the hydroxide. The heights weren't checked, and we found no measured spectrum of a film like these or of a defect.", "series": "O K edges: oxygen vacancies in amorphous Ga–Zn oxide (Ga:Zn = 2:1)", "cell": {"name": "cell 1, site 127", "atoms_with_no_defect": "Ga48 Zn24 O96", "side_Å": 12.83, "film's_density_g/cm³": 5.08}, "charge": "+2", "metals_about_the_vacant_site_in_the_perfect_film": "Ga2Zn", "atoms_within_4_Å_of_the_defect_or_described_below,_by_their_numbers_in_this_cell,_xyz_in_Å": "the vacant site: 0.00 0.00 0.00; O 73: -0.44 1.19 1.11; Ga 7: 1.09 1.50 0.12; O 125: 1.78 0.13 -0.81; Ga 28: -1.35 -0.40 1.46; Zn 66: 0.79 -1.46 -1.20; O 88: -0.84 -2.07 0.86; O 150: -1.36 -1.77 -1.70; O 81: 0.32 2.80 -1.05; O 163: -3.04 -0.18 0.68; Zn 63: -1.19 1.90 -2.23; O 157: -2.64 0.95 -1.52; O 80: 1.44 -1.72 2.36; Ga 8: -2.96 -0.87 -1.14; O 137: 2.02 -2.69 -0.42; O 161: -1.21 0.02 3.21; O 130: 2.25 2.37 1.24; Ga 33: -0.73 1.88 3.01; Ga 38: 0.18 -3.08 2.07; Ga 14: 2.74 -2.25 1.18; Ga 29: -1.86 -3.25 -0.35; O 110: 0.93 -1.95 -3.10; Zn 59: 3.72 -0.18 -0.72; O 108: 0.23 1.78 -3.48; Ga 43: -3.53 1.74 -0.02", "about_this_form": ["The film doesn't go back once this defect is undone, so its changes include a lasting rearrangement."], "O": "atom 161", "is": "the most changed O within 4 Å", "neighbours_(and_how_many_O_each_metal_has)": "Ga at 1.81 Å (4 O), Zn at 1.93 Å (4 O), Ga at 1.93 Å (5 O)", "from_the_defect_Å": 3.43, "in_the_perfect_film": "Ga at 1.83 Å (4 O), Ga at 1.89 Å (4 O), Zn at 2.02 Å (4 O)", "moved_from_there_Å": 0.47, "initial-state_shift_in_r²SCAN_eV": -0.47, "of_which_the_change_from_the_perfect_film_eV": -0.59, "absorption_in_the_perfect_film": {"cross-section_in_Mb_at_every_0.5_eV_from_528_eV": {"r²SCAN, whole hole": "0.00 0.00 0.00 0.00 0.00 0.00 0.01 0.03 0.11 0.26 0.58 1.01 1.27 1.13 0.92 0.86 0.84 0.83 0.83 0.84 0.79 0.71 0.64 0.53 0.43 0.37 0.38 0.41 0.42 0.45 0.43 0.37 0.35 0.36 0.36 0.36 0.40 0.47 0.49 0.46 0.43", "r²SCAN, half a hole": "0.00 0.00 0.00 0.00 0.00 0.00 0.01 0.04 0.11 0.23 0.41 0.69 1.01 1.16 1.10 1.00 0.99 1.01 0.99 0.99 0.98 0.96 0.86 0.69 0.58 0.55 0.53 0.53 0.56 0.57 0.49 0.44 0.44 0.42 0.41 0.43 0.49 0.54 0.55 0.52 0.49", "LAK, whole hole": "0.00 0.00 0.00 0.00 0.00 0.00 0.01 0.04 0.12 0.30 0.66 1.09 1.24 1.05 0.89 0.87 0.85 0.82 0.83 0.81 0.72 0.64 0.57 0.47 0.39 0.36 0.36 0.39 0.41 0.45 0.44 0.38 0.36 0.36 0.35 0.36 0.41 0.48 0.48 0.44 0.42"}, "peaks_in_eV_(and_Mb)": {"r²SCAN, whole hole": "534.0 (1.28), 542.6 (0.45), 546.8 (0.49)", "r²SCAN, half a hole": "534.5 (1.16), 542.3 (0.58), 546.9 (0.55)", "LAK, whole hole": "533.9 (1.25), 542.7 (0.45), 546.7 (0.49)"}, "edge_eV": {"r²SCAN, whole hole": 532.47, "r²SCAN, half a hole": 532.59, "LAK, whole hole": 532.4}, "mean_energy_eV": {"r²SCAN, whole hole": 538.74, "r²SCAN, half a hole": 539.13, "LAK, whole hole": 538.69}}, "absorption_with_the_defect": {"cross-section_in_Mb_at_every_0.5_eV_from_528_eV": {"r²SCAN, whole hole": "0.00 0.00 0.00 0.00 0.00 0.00 0.03 0.08 0.19 0.34 0.57 0.89 1.08 1.03 0.81 0.69 0.70 0.69 0.71 0.78 0.87 0.84 0.67 0.55 0.53 0.54 0.59 0.63 0.62 0.51 0.40 0.37 0.39 0.41 0.39 0.36 0.36 0.37 0.37 0.36 0.35", "r²SCAN, half a hole": "0.00 0.00 0.00 0.00 0.00 0.01 0.05 0.10 0.18 0.28 0.42 0.63 0.92 1.05 0.90 0.85 0.79 0.76 0.79 0.92 1.04 0.97 0.81 0.71 0.63 0.66 0.77 0.85 0.80 0.63 0.52 0.50 0.51 0.49 0.45 0.43 0.44 0.44 0.44 0.42 0.40", "LAK, whole hole": "0.00 0.00 0.00 0.00 0.00 0.01 0.03 0.10 0.20 0.36 0.61 0.91 1.06 0.98 0.76 0.69 0.72 0.69 0.72 0.79 0.86 0.79 0.62 0.49 0.48 0.50 0.55 0.59 0.56 0.47 0.40 0.38 0.40 0.40 0.37 0.35 0.36 0.37 0.37 0.37 0.35"}, "peaks_in_eV_(and_Mb)": {"r²SCAN, whole hole": "534.1 (1.09), 538.1 (0.88), 541.6 (0.64), 544.5 (0.41)", "r²SCAN, half a hole": "534.4 (1.06), 538.0 (1.04), 541.6 (0.85)", "LAK, whole hole": "534.1 (1.06), 538.0 (0.86), 541.6 (0.59)"}, "edge_eV": {"r²SCAN, whole hole": 532.23, "r²SCAN, half a hole": 532.38, "LAK, whole hole": 532.17}, "mean_energy_eV": {"r²SCAN, whole hole": 538.85, "r²SCAN, half a hole": 539.27, "LAK, whole hole": 538.79}}, "change_from_the_perfect_film_eV": {"edge": {"r²SCAN, whole hole": -0.23, "r²SCAN, half a hole": -0.2, "LAK, whole hole": -0.23}, "mean energy": {"r²SCAN, whole hole": 0.11, "r²SCAN, half a hole": 0.14, "LAK, whole hole": 0.1}}, "run_times": ["r²SCAN ground state, with core levels and field gradients, in VASP, 2 runs (167 to 168 atoms): 520 to 550 s each on 16 vCPUs (Intel Xeon).", "r²SCAN single point with a core hole, and its absorption at that density, in VASP, 2 runs (167 to 168 atoms): 1,116 to 2,008 s each on 16 vCPUs (AMD EPYC, Intel Xeon).", "r²SCAN single point with half a core hole, and its absorption at that density, in VASP, 2 runs (167 to 168 atoms): 2,290 to 3,034 s each on 16 vCPUs (AMD EPYC).", "LAK single point with a core hole, and its absorption at that density, in VASP, 2 runs (167 to 168 atoms): 1,869 to 2,462 s each on 16 vCPUs (AMD EPYC).", "LAK ground state, with core levels and field gradients, in VASP, 2 runs (167 to 168 atoms): 611 to 761 s each on 16 vCPUs (AMD EPYC, Intel Xeon)."]}